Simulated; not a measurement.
{"formula": "Cs8H3Br4Cl", "space_group": "R-3m", "property": "refractive index and optical absorption", "method": {"name": "r²SCAN+rVV10 by independent particles, moved to HSE06's gap, without excitons, local fields, phonons or spin–orbit coupling", "program": "dft", "known_error": "In our tests on 54 crystals with direct gaps over 1.2 eV, it missed the refractive index measured below the gap by 3% on average, while Abbe numbers were about a quarter too high, and absorption near the edge was often only half the measured."}, "notes": ["The onsets rest on HSE06's gap, which is too narrow in such halides, and leave out excitons, which lower a real edge and so take back part of that error. In our tests on five, that gap lay from 1.5 eV under the measured edge of absorption to 0.3 above it.", "Coordinates of k are in the reciprocal axes of the conventional cell.", "The remaining notes are on the crystal's structure and ground state.", "The gap in r²SCAN+rVV10 is typically 20 to 30% too narrow, by our tests."], "structure": {"cell": {"a": 9.71, "c": 23.945}, "sites": [["Cs", "6c", 0, 0, 0.2396], ["Cs", "18h", 0.1615, 0.8385, 0.0926], ["H", "9d", 0.5, 0, 0.5], ["Br", "3a", 0, 0, 0], ["Br", "9e", 0.5, 0, 0], ["Cl", "3b", 0, 0, 0.5]], "relaxed_in": "r²SCAN+rVV10", "starting_structure": "a calculated one from the Alexandria database"}, "values": {"refractive_index_at_long_wavelengths": 1.64, "electronic_permittivity": 2.68, "refractive_index_at_589_nm": 1.67, "birefringence_at_long_wavelengths": 0.006, "birefringence_at_589_nm": 0.008, "abbe_number": 28, "onset_of_direct_absorption_at_1_per_μm_eV": 4.36, "onset_above_band_gap_eV": 0.15, "onset_of_direct_absorption_at_10_per_μm_eV": 4.65, "direct_absorption_at_589_nm_per_μm": 0, "efficiency_of_an_ideal_solar_cell_0.5_μm_thick_by_direct_absorption_percent": 0.0}, "ground_state": {"method": "r²SCAN+rVV10", "program": "dft", "energy_above_hull_meV_per_atom": 45, "magnetic_order": "none"}, "notes_on_the_results": {"notes": ["Every transition is moved up by 0.70 eV, which makes the least direct gap 4.21 eV, as in HSE06. That is also its band gap. The calculated cell is nearly 4 copies of a smaller one, whose bands it folds together, so the least direct gap here may be an indirect gap of that smaller cell.", "The transition across r²SCAN+rVV10's least direct gap, at the zone-boundary point k = (0, 0, 1.5) in this cell's folded zone, is weak: its Kane energy 2|p|²/m is 0.07 eV, as a mean over polarisations (0.11 across c and 0.00 along c). That is summed over the 2 transitions within about 0.03 eV of the lowest. The first transition at that point whose mean Kane energy is 1 eV or more lies 0.12 eV higher.", "Some polarisation reaches 1 per μm at 4.33 eV, and at 4.51 eV all of them do, a spread of 0.18 eV. By axis, it is first reached at 4.51 eV across c and 4.33 eV along c.", "Up to 11 eV, the mean ε₂, smoothed by 0.1 eV, has peaks of 1.5 at 5.0 eV, 2.7 at 7.0 eV, 2.5 at 8.0 eV and 2.3 at 9.6 eV."]}, "run_times": {"this_property": ["HSE06 single point (16 atoms, 2×2×2 k-mesh): 13 s on 16 vCPUs (Intel Xeon).", "r²SCAN+rVV10 single point with independent-particle optics (16 atoms, 3×3×3 k-mesh, 164 bands, k·p interpolation between the k-points): 83 s on 4 vCPUs (Intel Xeon).", "r²SCAN+rVV10 single point with independent-particle optics (16 atoms, 3×3×3 k-mesh, 1 k-point for the optics, 49 empty bands): 71 s on 4 vCPUs (Intel Xeon).", "Together these used 14 vCPU-minutes."]}}